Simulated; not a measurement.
{"formula": "Y6In2C", "space_group": "Fm-3m", "property": "relaxed structure and formation energy", "method": {"name": "r²SCAN", "program": "dft", "known_error": "On alloys and other crystals with few anions or none in our tests, it missed measured formation enthalpies by 0.05 eV per atom and volumes by 1.5% on average. Its competing phases and elements may have used any of our builds. Put on one zero, their energies agreed within 0.13 meV per atom in nine of ten, but about one magnetic run in fifty ended in another state."}, "notes": ["A learned potential took the relaxation's first steps, and DFT finished it. No distortion of lower symmetry was looked for, except any that an order of spins or orbitals brings, so the crystal may be unstable against one.", "The hull is built from a list of measured and predicted phases of these elements, in the same method. Most of those were relaxed by a learned potential and then loosely by DFT, which in a few left the potential's cell as it was.", "In our tests the cohesive energies of 22 transition metals missed by 0.4 eV per atom on average, and a compound carries its elements' errors in proportion.", "The states at the Fermi level are averaged over about 0.1 eV.", "Our list of phases has no other structure of this formula, so none was compared."], "caution": "Some of these results are doubtful; see the notes after them.", "structure": {"cell": {"a": 9.813}, "sites": [["Y", "24e", 0.2448, 0, 0], ["In", "8c", 0.25, 0.25, 0.25], ["C", "4a", 0, 0, 0]], "relaxed_in": "r²SCAN", "before_relaxation": {"source": "a calculated one from the Alexandria database", "space_group": "Fm-3m", "cell": {"a": 9.833}, "sites": [["Y", "24e", 0.245, 0, 0], ["In", "8c", 0.25, 0.25, 0.25], ["C", "4a", 0, 0, 0]]}}, "values": {"formation_energy_eV_per_atom": -0.533, "energy_above_hull_meV_per_atom": 16, "cohesive_energy_eV_per_atom": 4.66, "band_gap_eV": 0.0, "states_at_fermi_level_per_eV_per_atom": 0.55, "unenhanced_sommerfeld_coefficient_mJ_per_K2_per_mol_of_atoms": 1.29, "density_g_per_cm3": 5.45, "volume_Å3_per_atom": 26.25, "magnetic_order": "ferromagnetic", "kind_of_order_is_decided_in_this_method": false, "net_moment_μB_per_formula_unit": 0.98, "dimensions_of_bonding": 3, "is_polar": false, "nearest_neighbours_Å": {"Y–C": 2.4, "Y–In": 3.47}, "neighbours": {"Y": "1 C at 2.40 Å, 8 Y (4 at 3.40 and 4 at 3.54 Å) and 4 In at 3.47 Å", "In": "12 Y at 3.47 Å [cuboctahedron]", "C": "6 Y at 2.40 Å [CY₆ octahedron]"}, "lowest_mixture_of_other_formulas": [{"formula": "Y3InC", "space_group": "Pm-3m", "share_of_atoms": 0.556, "formation_energy_eV_per_atom": -0.691, "structure_is_from": "the Materials Project"}, {"formula": "Y2In", "space_group": "P6_3/mmc", "share_of_atoms": 0.333, "formation_energy_eV_per_atom": -0.495, "structure_is_from": "the Materials Project"}, {"formula": "Y", "share_of_atoms": 0.111}], "energy_above_that_mixture_meV_per_atom": 16}, "notes_on_the_results": {"notes": ["Its moments are too faint for the states to be ranked, so the kind of order isn't decided.", "The formation energy is relative to hcp Y (ferromagnetic in r²SCAN, unlike the real metal; the moments lower that metal by about 40 meV per Y atom), tetragonal In and graphite.", "The relaxed crystal is itself among the listed phases, one from Alexandria.", "DFT often gives a metal weak moments that the real one lacks, so this one's may not be real."]}, "run_times": {"relaxation_and_ground_state": ["The learned potential PET-MAD, first guess at the structure, which DFT may not use (9 atoms): 15 s on 4 vCPUs (AMD EPYC).", "r²SCAN single point, 6 runs (9 atoms): from 6 s (5×5×5 k-mesh, light settings) to 22 s (7×7×7 k-mesh, spin-polarised) on 4 vCPUs (AMD EPYC), summing to 79 s.", "r²SCAN single point, 2 runs (18 atoms, 108 k-points, spin-polarised, light settings): 24 to 39 s each on 16 vCPUs (AMD EPYC).", "r²SCAN relaxation (9 atoms, 6×6×6 k-mesh, spin-polarised, 4 steps): 13 s on 16 vCPUs (AMD EPYC).", "r²SCAN single point with band energies (9 atoms, 7×7×7 k-mesh, bands at 45 k-points, spin-polarised): 12 s on 16 vCPUs (AMD EPYC).", "Together these used 30 vCPU-minutes."]}}